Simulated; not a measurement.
{"formula": "Ba2MgZn4Ga3", "space_group": "P-4m2", "property": "plasma frequency and Fermi velocity", "method": {"name": "r²SCAN", "program": "The DFT code and BoltzTraP2 26.3.1", "known_error": "In our tests on 28 metals, its plasma frequencies missed the measured ones by 13% in the median and were mostly too high, most of all in the magnets Fe and FeSn, at 1.7 and 2.6 times the measured."}, "notes": ["BoltzTraP2 interpolated the bands from 234 irreducible k-points. The sums over the Fermi surface are at 300 K, without spin–orbit coupling. The plasma frequency is Drude's, unscreened. All electrons are taken to have one mean free path λ, which isn't calculated. Correlations that make electrons heavier are left out.", "These are the figures of the magnetic order that is given, and can change much with that order."], "caution": "The crystal's structure or ground state is in some doubt; see the notes after the results.", "values": {"plasma_frequency_eV": 4.45, "rms_fermi_velocity_1e5_m_per_s": 6.36, "resistivity_times_mean_free_path_1e-16_ohm_m2": 16.7, "lowest_plasma_frequency_eV": 3.99, "highest_plasma_frequency_eV": 4.67, "resistivity_times_mean_free_path_along_best_axis_1e-16_ohm_m2": 15.0, "resistivity_times_mean_free_path_along_worst_axis_1e-16_ohm_m2": 21.3, "spin_polarisation_of_current_percent": 9}, "structure": {"cell": {"a": 4.518, "c": 11.101}, "sites": [["Ba", "2g", 0, 0.5, 0.2595], ["Mg", "1a", 0, 0, 0], ["Zn", "1c", 0.5, 0.5, 0.5], ["Zn", "1d", 0, 0, 0.5], ["Zn", "2g", 0, 0.5, 0.8641], ["Ga", "1b", 0.5, 0.5, 0], ["Ga", "2g", 0, 0.5, 0.6233]], "relaxed_in": "r²SCAN", "starting_structure": "a calculated one from the Alexandria database"}, "ground_state": {"method": "r²SCAN", "program": "dft", "energy_above_hull_meV_per_atom": 53, "magnetic_order": "ferromagnetic", "kind_of_order_is_decided_in_this_method": false}, "notes_on_the_results": {"notes": ["The plasma frequency is 4.67 eV in the ab plane and 3.99 along c, with a root mean square of 4.45.", "The resistivity times λ is 15.0 × 10⁻¹⁶ Ω m² in the ab plane and 21.3 along c, with a harmonic mean of 16.7.", "The mean plasma frequency is 3.29 eV for the majority spin and 3.00 eV for the minority spin, which add in squares. In these sums the two spins have 0.22 and 0.21 states per eV and atom, with root-mean-square velocities of 6.54 and 6.17 × 10⁵ m/s. With one relaxation time, the current's spin polarisation is 9%, in favour of the majority spin.", "The remaining notes are on the crystal's structure and ground state.", "The magnetic order is undecided, since no order with opposed spins was tried. DFT often gives a metal weak moments that the real one lacks, so this one's may not be real."]}, "run_times": {"this_property": ["r²SCAN single point with band energies, 5 runs (10 atoms, 384 k-points, spin-polarised): from 19 s (bands at 42 k-points) to 65 s (bands at 320 k-points) on 16 vCPUs (AMD EPYC), summing to 3.2 min.", "BoltzTraP2, band interpolation and Boltzmann transport, 3 runs (10 atoms, 12 bands): from 7 s (42 irreducible k-points) to 10 s (105 irreducible k-points) on 4 vCPUs (AMD EPYC), summing to 26 s.", "Together these used 53 vCPU-minutes."]}}